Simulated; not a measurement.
{"formula": "BiSb3Te6", "space_group": "R3m", "property": "phonon spectrum", "method": {"name": "harmonic phonons by finite displacements in r²SCAN+rVV10", "program": "The DFT code for the forces and phonopy 4.13 for the interpolation, with our own scripts for the force constants and sums", "known_error": "In our tests of r²SCAN on insulators without moments, the highest optical frequency at Γ, without any longitudinal shift, was typically 1.3% from the measured one (91 crystals) and the entropy at 298 K 1.2% (62), with nine in ten within about 6 and 4%, but one soft polar mode was 30% too low."}, "notes": ["The force constants are from frozen waves at 4 distinct wavevectors, on a superlattice that is at least 8 Å across.", "The LO–TO splitting is from Born charges and ε∞ found by perturbation theory with r²SCAN.", "The sums over the modes are given whether or not the crystal survives to each temperature, and leave out anharmonicity and thermal expansion.", "An instability between the calculated wavevectors could be missed, as could a weak one to a uniform strain.", "The Debye temperature is that of a Debye spectrum with the same mean frequency, and can lie far from the usual one, which rests on the sound waves.", "The dispersion's lines are in the reciprocal axes of the conventional cell, and run from Γ up to the wave that doubles the primitive cell. A point with * is interpolated, which is least sure for the lowest branches, and can make a real mode imaginary. At ζ = 0 the longitudinal modes have their shift for that direction. On a superlattice under 10 Å across, a low mode with * can be off by half or more, as one was in our test of HfVGe.", "Wavevectors q are in the reciprocal axes of the conventional cell.", "The vibrations are calculated without spin–orbit coupling, which can shift them with such heavy atoms.", "The remaining notes are on the crystal's structure and ground state.", "The ground state's two gaps alone don't show whether spin–orbit coupling has inverted the bands.", "Without spin–orbit coupling, the gap in r²SCAN+rVV10 of a compound of Pb, Bi or Po can be far wider than the real one, as it is in PbTe and Bi₂Te₃.", "With spin–orbit coupling a gap in r²SCAN+rVV10 is usually too narrow, unless the bands are inverted, so it needn't be nearer the real one than the gap without."], "caution": "Some of these results are doubtful; see the notes after them.", "structure": {"cell": {"a": 4.31, "c": 62.267}, "sites": [["Bi", "3a", 0, 0, 0], ["Sb", "3a", 0, 0, 0.1034], ["Sb", "3a", 0, 0, 0.4999], ["Sb", "3a", 0, 0, 0.6017], ["Te", "3a", 0, 0, 0.1937], ["Te", "3a", 0, 0, 0.2999], ["Te", "3a", 0, 0, 0.4097], ["Te", "3a", 0, 0, 0.6949], ["Te", "3a", 0, 0, 0.8017], ["Te", "3a", 0, 0, 0.9081]], "relaxed_in": "r²SCAN+rVV10", "starting_structure": "a calculated one from the Materials Project"}, "values": {"has_imaginary_modes": false, "highest_frequency_cm-1": 171, "optical_frequencies_at_gamma_cm-1": [16, 16, 24, 41, 41, 46, 46, 60, 64, 64, 68, 83, 83, 103, 103, 104, 104, 110, 110, 111, 113, 113, 117, 145, 160, 169, 171], "frequencies_at_zone_boundary_cm-1": {"q = (0, 0, 3/2)": [12, 12, 12, 12, 16, 17, 42, 42, 46, 46, 63, 66, 73, 73, 76, 76, 103, 103, 103, 103, 111, 111, 113, 113, 116, 118, 149, 164, 169, 171], "q = (0, 1/2, 1)": [32, 35, 41, 48, 57, 59, 60, 63, 63, 68, 72, 76, 78, 80, 81, 86, 95, 101, 102, 102, 103, 104, 104, 108, 109, 111, 124, 132, 149, 155], "q = (1/2, 0, 1/2)": [32, 35, 41, 48, 57, 59, 59, 63, 63, 68, 73, 75, 78, 79, 80, 86, 98, 99, 102, 102, 103, 103, 105, 108, 109, 111, 125, 132, 149, 155]}, "dispersion_cm-1": {"(ζ, 0, 0)": {"ζ = 0": [0, 0, 0, 16, 16, 24, 41, 41, 46, 46, 61, 64, 68, 83, 83, 102, 103, 104, 104, 109, 110, 111, 113, 113, 117, 137, 145, 160, 169, 171], "ζ = 3/4*": [31, 38, 39, 46, 48, 50, 53, 53, 60, 64, 71, 73, 85, 89, 93, 97, 97, 98, 99, 101, 102, 103, 117, 125, 128, 131, 134, 144, 149, 153], "ζ = 3/2": [32, 35, 41, 48, 57, 59, 60, 63, 63, 68, 72, 76, 78, 80, 81, 86, 95, 101, 102, 102, 103, 104, 104, 108, 109, 111, 124, 132, 149, 155]}, "(ζ, ζ, 0)": {"ζ = 0": [0, 0, 0, 16, 16, 24, 41, 41, 46, 46, 61, 64, 68, 83, 83, 102, 103, 104, 104, 109, 110, 111, 113, 113, 117, 137, 145, 160, 169, 171], "ζ = 1/3*": [39, 48, 49, 50, 54, 62, 63, 63, 69, 79, 87, 88, 89, 91, 92, 92, 93, 93, 96, 96, 101, 104, 105, 107, 109, 110, 120, 125, 125, 126], "ζ = 1/2": [32, 35, 41, 48, 57, 59, 60, 63, 63, 68, 72, 76, 78, 80, 81, 86, 95, 101, 102, 102, 103, 104, 104, 108, 109, 111, 124, 132, 149, 155]}, "(0, 0, ζ)": {"ζ = 0": [0, 0, 0, 16, 16, 24, 41, 41, 46, 46, 61, 64, 64, 68, 83, 83, 103, 103, 104, 104, 110, 110, 113, 113, 116, 118, 149, 164, 169, 171], "ζ = 3/4*": [7, 7, 9, 15, 15, 22, 42, 42, 46, 46, 61, 67, 67, 67, 81, 81, 103, 103, 104, 104, 110, 110, 113, 113, 116, 118, 149, 164, 169, 171], "ζ = 3/2": [12, 12, 12, 12, 16, 17, 42, 42, 46, 46, 63, 66, 73, 73, 76, 76, 103, 103, 103, 103, 111, 111, 113, 113, 116, 118, 149, 164, 169, 171]}}, "density_of_states": {"bin_width_cm-1": 10, "percent_of_modes": [0, 0, 1, 6, 8, 9, 10, 6, 8, 15, 14, 5, 6, 5, 4, 2, 0, 0]}, "mean_frequency_cm-1": 88, "mean_frequency_by_element_cm-1": {"Bi": 70, "Sb": 89, "Te": 90}, "debye_temperature_of_the_mean_frequency_K": 168, "widest_gap_cm-1": 0, "zero_point_energy_meV_per_atom": 16.3, "vibrational_free_energy_meV_per_atom": {"50 K": 15, "100 K": 6, "200 K": -27, "298 K": -72, "600 K": -254, "1000 K": -555}, "vibrational_entropy_J_per_K_mol_atoms": {"50 K": 9.9, "100 K": 22.9, "200 K": 38.9, "298 K": 48.6, "600 K": 65.9, "1000 K": 78.6}, "isochoric_heat_capacity_J_per_K_mol_atoms": {"50 K": 15.1, "100 K": 21.6, "200 K": 24.0, "298 K": 24.5, "600 K": 24.8, "1000 K": 24.9}, "isochoric_specific_heat_at_298_K_J_per_g_K": 0.183, "mean_on_site_force_constant_N_per_m": {"Bi": 75, "Sb": 67, "Te": 67}, "rms_displacement_along_one_axis_at_298_K_Å": {"Bi": 0.12, "Sb": 0.124, "Te": 0.108}, "rms_displacement_along_one_axis_at_0_K_Å": {"Bi": 0.038, "Sb": 0.044, "Te": 0.041}, "rms_displacement_by_axis_at_298_K_Å": {"Bi": {"c": 0.141, "perpendicular to c": 0.108}, "Sb": {"c": 0.145, "perpendicular to c": 0.112}, "Te": {"c": 0.119, "perpendicular to c": 0.102}}}, "ground_state": {"method": "r²SCAN+rVV10", "program": "dft", "energy_above_hull_meV_per_atom": 0, "magnetic_order": "none"}, "notes_on_the_results": {"notes": ["The optical frequencies at Γ are without the shift of the longitudinal modes, which takes none above the highest.", "The zone's boundary is listed only where a wave doubles the cell. The softest mode there has 48% of its kinetic energy on Te, 28% on Bi and 23% on Sb, and moves the atoms mostly perpendicular to c.", "The spectrum has no gap wider than 6 cm⁻¹.", "The displacements are rough, since they rest on long waves that slide layers, chains or molecules past one another."]}, "run_times": {"this_property": ["r²SCAN+rVV10 single point (10 atoms, 200 k-points): 38 s on 4 vCPUs (AMD EPYC).", "r²SCAN+rVV10 single point, 70 runs: from 18 s (10 atoms, 200 k-points) to 1.8 min (20 atoms, 100 k-points) on 16 vCPUs (AMD EPYC), summing to 61 min.", "r²SCAN DFPT permittivity and Born charges with their ground state (10 atoms, 169 k-points, further k-points of its own for the field's response): 1.8 min on 16 vCPUs (AMD EPYC).", "phonopy, phonon spectrum and thermal properties from given force constants (10 atoms): 2 s on 4 vCPUs (AMD EPYC).", "phonopy, phonon density of states from given force constants (10 atoms): 2 s on 4 vCPUs (AMD EPYC).", "phonopy, phonon dispersion from given force constants (10 atoms): 2 s on 4 vCPUs (AMD EPYC).", "Together these used 17 vCPU-hours."]}}